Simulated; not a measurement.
{"formula": "CoRh5S8", "space_group": "F-43m", "property": "magnetic ordering temperature, exchange couplings and magnons", "method": {"name": "r²SCAN linear response, with a classical Monte Carlo", "program": "The DFT code and UppASD 6.0.2"}, "notes": ["The spins are turned slightly, with all the electrons free to relax, and the energy is mapped on E = −Σ J e·e over pairs of unit vectors, so a positive J favours parallel spins.", "The Curie–Weiss temperature is much rougher than an ordering temperature, and can have the wrong sign where couplings compete.", "A coupling's neighbours are the number of such pairs that an atom of its first site has, on average.", "With the same couplings, quantum spins S would have mean-field and Curie–Weiss temperatures (S + 1)/S times as large as these classical ones.", "An element's sites are numbered as they come in the structure.", "The remaining notes are on the crystal's structure and ground state.", "r²SCAN's large moments can open a gap in a chalcogenide or pnictide of Fe, Co or Ni that is really a metal, as FeSe is, though a real gap may also be over twice as wide.", "r²SCAN can choose the wrong magnetic order, or give one to a crystal that really has none."], "caution": "The crystal's structure or ground state is in some doubt; see the notes after the results.", "structure": {"cell": {"a": 9.83}, "sites": [["Co", "4a", 0, 0, 0], ["Rh", "4c", 0.25, 0.25, 0.25], ["Rh", "16e", 0.625, 0.625, 0.625], ["S", "16e", 0.3854, 0.3854, 0.3854], ["S", "16e", 0.8671, 0.8671, 0.8671]], "relaxed_in": "r²SCAN", "starting_structure": "a calculated one from the Alexandria database"}, "values": {"curie_temperature_K": 373, "mean_field_temperature_K": 465, "curie_weiss_temperature_K": -306, "model_keeps_the_order": true, "magnon_bandwidth_meV": 132, "mean_spins_with_what_they_induce_μB": {"Co": 2.09, "Rh1": 2.07}, "chief_couplings": [{"pair": "Co–Rh1", "distance_Å": 4.26, "neighbours": 4, "spins": "opposed", "J_meV": -19.9}, {"pair": "Co–Rh1", "distance_Å": 8.15, "neighbours": 12, "spins": "opposed", "J_meV": -1.6}, {"pair": "Co–Co", "distance_Å": 6.95, "neighbours": 12, "spins": "parallel", "J_meV": 0.6}, {"pair": "Co–Co", "distance_Å": 9.83, "neighbours": 6, "spins": "parallel", "J_meV": 1.7}, {"pair": "Rh1–Rh1", "distance_Å": 6.95, "neighbours": 12, "spins": "parallel", "J_meV": 1.1}, {"pair": "Rh1–Rh1", "distance_Å": 9.83, "neighbours": 6, "spins": "parallel", "J_meV": 3.5}]}, "ground_state": {"method": "r²SCAN", "program": "dft", "energy_above_hull_meV_per_atom": 48, "magnetic_order": "ferrimagnetic"}, "notes_on_the_results": {"notes": ["In this calculation it is an insulator, with a gap of 0.18 eV. That is judged on a k-mesh, between whose points so narrow a gap may close. The moment on Rh2 (0.11 μB) counts as induced, and not as a spin. Induced moments are by Hirshfeld's partitioning. The couplings are from the second of two responses, since the first showed spins that the preliminary run lacked.", "All of one atom's couplings add up to: Co +113, Rh1 +127 meV. In such a sum each counts as positive where it favours this order. The model fades them out between 7 and 14 Å, and each sum is of the faded ones, though the chief couplings are given whole. In the model, parallel spins lie 100 meV per spin above this order, with the structure held.", "In the model this order is stable against every small turn, so no spiral, canting or other order lies lower.", "The magnons are from linear spin-wave theory without anisotropy, and long waves travel at 56 km/s.", "The response is on a k-mesh of 343 points, with a smearing of 0.1 eV. The DFT code warned that this smearing is too wide for a gap on that mesh, so the couplings may be far from those at 0 K.", "Moments on 4d and 5d elements, here Rh, often shrink when they're turned far, which this model leaves out.", "The remaining notes are on the crystal's structure and ground state.", "The ground state leaves out spin–orbit coupling, which is strong on Rh, and can change or remove the moments, and with them the order and any gap."]}, "run_times": {"this_property": ["r²SCAN single point with exchange couplings (14 atoms, 7×7×7 k-mesh, spin-polarised): 6.6 min on 16 vCPUs (Intel Xeon).", "r²SCAN single point with exchange couplings (14 atoms, 7×7×7 k-mesh, spin-polarised): 4.1 min on 8 vCPUs (Intel Xeon).", "UppASD, classical Heisenberg Monte Carlo temperature scan with the model's ground state and spin waves (2 spins and 98 couplings per cell, supercells of some thousands of spins): 1.8 min on 2 vCPUs (AMD EPYC).", "Together these used 2.4 vCPU-hours."]}}